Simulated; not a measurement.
{"material": "β-Al₀.₇₅In₀.₅Ga₀.₇₅O₃/β-Al₀.₅In₀.₂₅Ga₁.₂₅O₃ on β-Al₀.₅In₀.₂₅Ga₁.₂₅O₃(010)", "family": "junctions of β-Ga₂O₃'s alloys", "design": {"substrate": "beta-Al0.5In0.25Ga1.25O3", "face": "010", "first": "beta-Al0.75In0.5Ga0.75O3", "second": "beta-Al0.5In0.25Ga1.25O3"}, "junction": "β-Al₀.₇₅In₀.₅Ga₀.₇₅O₃/β-Al₀.₅In₀.₂₅Ga₁.₂₅O₃ on β-Al₀.₅In₀.₂₅Ga₁.₂₅O₃(010)", "structure": "β-gallia", "substrate": "β-Al₀.₅In₀.₂₅Ga₁.₂₅O₃", "face": "(010)", "method": {"program": "dft", "version": "0.2.0 for most permittivities and relaxations of superlattices", "settings": "PAW at 520 eV. Each layer is relaxed in r²SCAN as a strained bulk crystal. Its band edges are those of a dielectric-dependent hybrid, which is PBE0 with its share of exact exchange set once to the inverse of the layer's electronic permittivity in r²SCAN. r²SCAN adds the shifts from a finer k-mesh and from spin–orbit coupling. The potentials at the atoms of an r²SCAN superlattice line up the two layers, whose middles are held while the interfaces relax, and the barriers are the mean of its two interfaces'."}, "check_against_measurements": {"summary": "The barrier for electrons was compared with 10 measured junctions of β-(Al,Ga)₂O₃ on β-Ga₂O₃ (Bhuiyan et al., 2020, 2021 and 2023; Wakabayashi et al., 2018), each a valence offset from photoemission plus measured gaps, with up to 52% Al, which was rounded to eighths. Its mean error was 0.07 eV in a value and 0.12 eV in a change between two junctions, but nine of the ten come from one laboratory and are uncertain by 0.15 to 0.2 eV, and four are on (100), which isn't offered here since its calculated value depends by up to 0.2 eV on where the alloy's cell is cut. The barrier for holes, on which the type of alignment rests, failed its check, and the face's effect, alloys with In or more Al, other substrates and the gaps are unchecked.", "properties": {"barrier for electrons": {"bar": "met", "least_change_taken_as_resolved": "0.2 eV"}}, "failed": {"barrier for holes": "an error in a change of 0.133 eV, against a bar of 0.06 and 0.125 for predicting no change"}}, "warnings": "An alloy is one small ordered cell, the interfaces are undoped, and the atoms don't vibrate. Whether a layer could be grown, or would relax its strain, separate or take another structure, is untested.", "definitions": "The barrier for electrons is the second layer's conduction edge less the first's, and that for holes is the first's valence edge less the second's. Of the four methods, the last is the result, and the only one that the check against measurements speaks of. The substrate only sets the lattice in the plane. Strain is positive under tension, against a lattice that in an alloy is interpolated linearly between calculated ones.", "barriers_from_the_first_layer_into_the_second_eV": {"r²SCAN": {"electrons": 0.215, "holes": -0.026}, "HSE06": {"electrons": 0.245, "holes": -0.022}, "dielectric-dependent hybrid": {"electrons": 0.232, "holes": -0.06}, "that hybrid with spin–orbit coupling": {"electrons": 0.232, "holes": -0.061}}, "calculated_alignment": "between straddling and staggered, as one barrier is under 0.1 eV", "layers": [{"material": "β-Al₀.₇₅In₀.₅Ga₀.₇₅O₃", "is_an_ordered_model_of_an_alloy": true, "strains_along_the_cell_vectors_in_the_plane_percent": [-0.5, -1.01], "principal_strains_in_the_plane_percent": [-1.33, -0.36], "strain_along_the_growth_percent": 0.75, "mean_bonds_A": {"In–O": 2.132, "Al–O": 1.971, "Al–O in tetrahedra": 1.797, "Ga–O in tetrahedra": 1.836}, "electronic_permittivity_r2scan": 3.53, "share_of_exact_exchange": 0.284, "orbitals_of_the_edges_r2scan": {"valence": {"O 2p": 0.987, "Ga 3d": 0.006}, "conduction": {"O 2s": 0.273, "O 2p": 0.11, "In 5s": 0.223, "In 5p": 0.017, "Al 3s": 0.091, "Al 3p": 0.006, "Ga 4s": 0.273, "Ga 4p": 0.008}}, "gap_eV": {"r²SCAN": 2.837, "HSE06": 3.905, "dielectric-dependent hybrid": 4.962, "that hybrid with spin–orbit coupling": 4.963}, "structure_before_relaxing_A": {"symbols": ["O", "O", "O", "O", "O", "O", "O", "O", "O", "O", "O", "O", "In", "In", "Al", "Al", "Al", "Ga", "Ga", "Ga"], "cell": [[5.814, 0.0, 0.0], [-2.852713, 11.989287, 0.0], [0.0, 0.0, 3.09978]], "positions": [[0.168842, 1.978232, 0.0], [2.779763, 2.074147, 0.0], [0.079252, 5.946686, 0.0], [2.882035, 6.042601, 0.0], [0.181524, 9.91514, 0.0], [2.792444, 10.011055, 0.0], [4.308391, 0.047957, 1.54989], [1.607881, 3.920497, 1.54989], [4.218801, 4.016411, 1.54989], [-1.257514, 7.972876, 1.54989], [1.353406, 8.06879, 1.54989], [-1.347104, 11.94133, 1.54989], [3.018482, 4.076358, 0.0], [-0.057195, 7.912929, 0.0], [1.369162, 1.918286, 1.54989], [1.592125, 10.071001, 1.54989], [4.365386, 1.079036, 0.0], [-1.404099, 10.910251, 0.0], [0.022258, 4.915608, 1.54989], [2.939029, 7.073679, 1.54989]]}, "structure_after_relaxing_A": {"symbols": ["O", "O", "O", "O", "O", "O", "O", "O", "O", "O", "O", "O", "In", "In", "Al", "Al", "Al", "Ga", "Ga", "Ga"], "cell": [[5.814, 0.0, 0.0], [-2.852713, 11.989287, 0.0], [0.0, 0.0, 3.10728]], "positions": [[0.150172, 1.770515, -0.0], [2.743238, 1.848438, -0.0], [0.117249, 5.826963, -0.0], [2.869398, 6.155506, 0.0], [0.271043, 10.126166, 0.0], [2.749895, 10.193917, 0.0], [4.337135, 0.109106, 1.55364], [1.474764, 3.684449, 1.55364], [4.319093, 3.903112, 1.55364], [-1.352001, 8.106537, 1.55364], [1.484947, 8.289417, 1.55364], [-1.371492, 11.941017, 1.55364], [2.958794, 3.99677, -0.0], [0.015367, 7.970377, 0.0], [1.288389, 1.756415, 1.55364], [1.635566, 10.257096, 1.55364], [4.34722, 0.998433, -0.0], [-1.397203, 10.969713, 0.0], [0.033205, 4.831681, 1.55364], [2.938087, 7.157242, 1.55364]]}}, {"material": "β-Al₀.₅In₀.₂₅Ga₁.₂₅O₃", "is_an_ordered_model_of_an_alloy": true, "strains_along_the_cell_vectors_in_the_plane_percent": [0.0, 0.0], "principal_strains_in_the_plane_percent": [0.0, 0.0], "strain_along_the_growth_percent": -0.26, "mean_bonds_A": {"In–O": 2.133, "Ga–O": 1.997, "Al–O": 1.956, "Ga–O in tetrahedra": 1.845}, "electronic_permittivity_r2scan": 3.59, "share_of_exact_exchange": 0.278, "orbitals_of_the_edges_r2scan": {"valence": {"O 2p": 0.983, "Ga 3d": 0.01}, "conduction": {"O 2s": 0.294, "O 2p": 0.065, "In 5s": 0.135, "Ga 4s": 0.416, "Ga 4p": 0.007, "Al 3s": 0.076}}, "gap_eV": {"r²SCAN": 3.026, "HSE06": 4.128, "dielectric-dependent hybrid": 5.133, "that hybrid with spin–orbit coupling": 5.135}, "structure_before_relaxing_A": {"symbols": ["O", "O", "O", "O", "O", "O", "O", "O", "O", "O", "O", "O", "In", "Ga", "Al", "Al", "Ga", "Ga", "Ga", "Ga"], "cell": [[5.814, 0.0, 0.0], [-2.852713, 11.989287, 0.0], [0.0, 0.0, 3.054]], "positions": [[0.168842, 1.978232, 0.0], [2.779763, 2.074147, 0.0], [0.079252, 5.946686, 0.0], [2.882035, 6.042601, 0.0], [0.181524, 9.91514, 0.0], [2.792444, 10.011055, 0.0], [4.308391, 0.047957, 1.527], [1.607881, 3.920497, 1.527], [4.218801, 4.016411, 1.527], [-1.257514, 7.972876, 1.527], [1.353406, 8.06879, 1.527], [-1.347104, 11.94133, 1.527], [3.018482, 4.076358, 0.0], [-0.057195, 7.912929, 0.0], [1.369162, 1.918286, 1.527], [1.592125, 10.071001, 1.527], [4.365386, 1.079036, 0.0], [-1.404099, 10.910251, 0.0], [0.022258, 4.915608, 1.527], [2.939029, 7.073679, 1.527]]}, "structure_after_relaxing_A": {"symbols": ["O", "O", "O", "O", "O", "O", "O", "O", "O", "O", "O", "O", "In", "Ga", "Al", "Al", "Ga", "Ga", "Ga", "Ga"], "cell": [[5.814, 0.0, 0.0], [-2.852713, 11.989287, 0.0], [0.0, 0.0, 3.045912]], "positions": [[0.172324, 1.80546, 0.0], [2.689821, 1.903911, 0.0], [0.147799, 6.020946, 0.0], [2.925461, 6.211402, 0.0], [0.210551, 9.965958, 0.0], [2.737432, 10.048423, 0.0], [4.296041, -0.041287, 1.522956], [1.470456, 3.772472, 1.522956], [4.379164, 3.9762, 1.522956], [-1.200866, 8.04563, 1.522956], [1.384068, 8.200569, 1.522956], [-1.391651, 11.920697, 1.522956], [2.981441, 4.074478, 0.0], [-0.000497, 7.982445, 0.0], [1.304822, 1.783593, 1.522956], [1.573304, 10.115586, 1.522956], [4.331467, 0.992159, 0.0], [-1.431858, 10.891404, 0.0], [0.059233, 4.983225, 1.522956], [2.974358, 7.239599, 1.522956]]}}], "superlattice": {"thicknesses_A": {"β-Al₀.₅In₀.₂₅Ga₁.₂₅O₃": 10.7, "β-Al₀.₇₅In₀.₅Ga₀.₇₅O₃": 10.9}, "atoms_held": [2, 5, 9, 12, 16, 19, 22, 25, 29, 32, 36, 39, 44, 47, 50, 53, 58, 61, 64, 67, 71, 74, 78, 81, 85, 88, 93, 96, 100, 103, 107, 110, 113, 116, 121, 124, 127, 130, 135, 138], "structure_before_relaxing_A": {"symbols": ["O", "O", "O", "O", "O", "O", "O", "O", "O", "O", "O", "O", "O", "O", "O", "O", "O", "O", "O", "O", "O", "O", "O", "O", "O", "O", "O", "O", "O", "O", "O", "O", "O", "O", "O", "O", "O", "O", "O", "O", "O", "O", "In", "In", "In", "In", "Ga", "Ga", "Ga", "Al", "Al", "Al", "Al", "Al", "Al", "Al", "Ga", "Ga", "Ga", "Ga", "Ga", "Ga", "Ga", "Ga", "Ga", "Ga", "Ga", "Ga", "Ga", "Ga", "O", "O", "O", "O", "O", "O", "O", "O", "O", "O", "O", "O", "O", "O", "O", "O", "O", "O", "O", "O", "O", "O", "O", "O", "O", "O", "O", "O", "O", "O", "O", "O", "O", "O", "O", "O", "O", "O", "O", "O", "O", "O", "In", "In", "In", "In", "In", "In", "In", "Al", "Al", "Al", "Al", "Al", "Al", "Al", "Al", "Al", "Al", "Ga", "Ga", "Ga", "Ga", "Ga", "Ga", "Ga", "Ga", "Ga", "Ga", "Ga"], "cell": [[5.814, 0.0, 0.0], [-2.852713, 11.989287, 0.0], [0.0, 0.0, 21.536172]], "positions": [[0.172324, 1.80546, 0.0], [0.172324, 1.80546, 3.045912], [0.172324, 1.80546, 6.091824], [0.172324, 1.80546, 9.137736], [2.689821, 1.903911, 3.045912], [2.689821, 1.903911, 6.091824], [2.689821, 1.903911, 9.137736], [0.147799, 6.020946, 0.0], [0.147799, 6.020946, 3.045912], [0.147799, 6.020946, 6.091824], [0.147799, 6.020946, 9.137736], [2.925461, 6.211402, 3.045912], [2.925461, 6.211402, 6.091824], [2.925461, 6.211402, 9.137736], [0.210551, 9.965958, 0.0], [0.210551, 9.965958, 3.045912], [0.210551, 9.965958, 6.091824], [0.210551, 9.965958, 9.137736], [2.737432, 10.048423, 3.045912], [2.737432, 10.048423, 6.091824], [2.737432, 10.048423, 9.137736], [1.443328, 11.948, 1.522956], [1.443328, 11.948, 4.568868], [1.443328, 11.948, 7.61478], [1.470456, 3.772472, 1.522956], [1.470456, 3.772472, 4.568868], [1.470456, 3.772472, 7.61478], [1.470456, 3.772472, 10.660692], [4.379164, 3.9762, 1.522956], [4.379164, 3.9762, 4.568868], [4.379164, 3.9762, 7.61478], [-1.200866, 8.04563, 1.522956], [-1.200866, 8.04563, 4.568868], [-1.200866, 8.04563, 7.61478], [-1.200866, 8.04563, 10.660692], [1.384068, 8.200569, 1.522956], [1.384068, 8.200569, 4.568868], [1.384068, 8.200569, 7.61478], [-1.391651, 11.920697, 1.522956], [-1.391651, 11.920697, 4.568868], [-1.391651, 11.920697, 7.61478], [-1.391651, 11.920697, 10.660692], [2.981441, 4.074478, 0.0], [2.981441, 4.074478, 3.045912], [2.981441, 4.074478, 6.091824], [2.981441, 4.074478, 9.137736], [-0.000497, 7.982445, 3.045912], [-0.000497, 7.982445, 6.091824], [-0.000497, 7.982445, 9.137736], [1.304822, 1.783593, 1.522956], [1.304822, 1.783593, 4.568868], [1.304822, 1.783593, 7.61478], [1.573304, 10.115586, 1.522956], [1.573304, 10.115586, 4.568868], [1.573304, 10.115586, 7.61478], [1.573304, 10.115586, 10.660692], [4.331467, 0.992159, 0.0], [4.331467, 0.992159, 3.045912], [4.331467, 0.992159, 6.091824], [4.331467, 0.992159, 9.137736], [-1.431858, 10.891404, 3.045912], [-1.431858, 10.891404, 6.091824], [-1.431858, 10.891404, 9.137736], [0.059233, 4.983225, 1.522956], [0.059233, 4.983225, 4.568868], [0.059233, 4.983225, 7.61478], [2.974358, 7.239599, 1.522956], [2.974358, 7.239599, 4.568868], [2.974358, 7.239599, 7.61478], [2.974358, 7.239599, 10.660692], [0.150172, 1.770515, 12.214332], [0.150172, 1.770515, 15.321612], [0.150172, 1.770515, 18.428892], [2.743238, 1.848438, 12.214332], [2.743238, 1.848438, 15.321612], [2.743238, 1.848438, 18.428892], [2.743238, 1.848438, 0.0], [0.117249, 5.826963, 12.214332], [0.117249, 5.826963, 15.321612], [0.117249, 5.826963, 18.428892], [2.869398, 6.155506, 12.214332], [2.869398, 6.155506, 15.321612], [2.869398, 6.155506, 18.428892], [2.869398, 6.155506, 0.0], [0.271043, 10.126166, 12.214332], [0.271043, 10.126166, 15.321612], [0.271043, 10.126166, 18.428892], [2.749895, 10.193917, 12.214332], [2.749895, 10.193917, 15.321612], [2.749895, 10.193917, 18.428892], [2.749895, 10.193917, 0.0], [4.337135, 0.109106, 10.660692], [4.337135, 0.109106, 13.767972], [4.337135, 0.109106, 16.875252], [4.337135, 0.109106, 19.982532], [1.474764, 3.684449, 13.767972], [1.474764, 3.684449, 16.875252], [1.474764, 3.684449, 19.982532], [4.319093, 3.903112, 10.660692], [4.319093, 3.903112, 13.767972], [4.319093, 3.903112, 16.875252], [4.319093, 3.903112, 19.982532], [-1.352001, 8.106537, 13.767972], [-1.352001, 8.106537, 16.875252], [-1.352001, 8.106537, 19.982532], [1.484947, 8.289417, 10.660692], [1.484947, 8.289417, 13.767972], [1.484947, 8.289417, 16.875252], [1.484947, 8.289417, 19.982532], [-1.371492, 11.941017, 13.767972], [-1.371492, 11.941017, 16.875252], [-1.371492, 11.941017, 19.982532], [2.958794, 3.99677, 12.214332], [2.958794, 3.99677, 15.321612], [2.958794, 3.99677, 18.428892], [0.015367, 7.970377, 12.214332], [0.015367, 7.970377, 15.321612], [0.015367, 7.970377, 18.428892], [0.015367, 7.970377, 0.0], [1.288389, 1.756415, 10.660692], [1.288389, 1.756415, 13.767972], [1.288389, 1.756415, 16.875252], [1.288389, 1.756415, 19.982532], [1.635566, 10.257096, 13.767972], [1.635566, 10.257096, 16.875252], [1.635566, 10.257096, 19.982532], [4.34722, 0.998433, 12.214332], [4.34722, 0.998433, 15.321612], [4.34722, 0.998433, 18.428892], [-1.397203, 10.969713, 12.214332], [-1.397203, 10.969713, 15.321612], [-1.397203, 10.969713, 18.428892], [-1.397203, 10.969713, 0.0], [0.033205, 4.831681, 10.660692], [0.033205, 4.831681, 13.767972], [0.033205, 4.831681, 16.875252], [0.033205, 4.831681, 19.982532], [2.938087, 7.157242, 13.767972], [2.938087, 7.157242, 16.875252], [2.938087, 7.157242, 19.982532]]}, "structure_after_relaxing_A": {"symbols": ["O", "O", "O", "O", "O", "O", "O", "O", "O", "O", "O", "O", "O", "O", "O", "O", "O", "O", "O", "O", "O", "O", "O", "O", "O", "O", "O", "O", "O", "O", "O", "O", "O", "O", "O", "O", "O", "O", "O", "O", "O", "O", "In", "In", "In", "In", "Ga", "Ga", "Ga", "Al", "Al", "Al", "Al", "Al", "Al", "Al", "Ga", "Ga", "Ga", "Ga", "Ga", "Ga", "Ga", "Ga", "Ga", "Ga", "Ga", "Ga", "Ga", "Ga", "O", "O", "O", "O", "O", "O", "O", "O", "O", "O", "O", "O", "O", "O", "O", "O", "O", "O", "O", "O", "O", "O", "O", "O", "O", "O", "O", "O", "O", "O", "O", "O", "O", "O", "O", "O", "O", "O", "O", "O", "O", "O", "In", "In", "In", "In", "In", "In", "In", "Al", "Al", "Al", "Al", "Al", "Al", "Al", "Al", "Al", "Al", "Ga", "Ga", "Ga", "Ga", "Ga", "Ga", "Ga", "Ga", "Ga", "Ga", "Ga"], "cell": [[5.814, 0.0, 0.0], [-2.852713, 11.989287, 0.0], [0.0, 0.0, 21.536172]], "positions": [[0.185512, 1.809098, -0.029231], [0.175373, 1.818077, 3.044993], [0.172324, 1.80546, 6.091824], [0.181885, 1.808261, 9.151583], [2.689727, 1.893377, 3.061383], [2.689821, 1.903911, 6.091824], [2.693973, 1.890652, 9.129121], [0.140087, 5.839795, -0.048965], [0.129437, 6.002839, 3.022212], [0.147799, 6.020946, 6.091824], [0.138173, 6.005943, 9.169809], [2.893024, 6.169719, 3.074961], [2.925461, 6.211402, 6.091824], [2.898317, 6.168314, 9.120512], [0.260298, 10.09582, -0.021038], [0.2191, 9.983221, 3.053891], [0.210551, 9.965958, 6.091824], [0.220078, 9.99596, 9.136486], [2.737034, 10.086328, 3.053704], [2.737432, 10.048423, 6.091824], [2.732243, 10.116858, 9.145515], [1.463208, 11.990053, 1.508111], [1.443328, 11.948, 4.568868], [1.444801, 11.965062, 7.625683], [1.47515, 3.738856, 1.521268], [1.470456, 3.772472, 4.568868], [1.468689, 3.772461, 7.616493], [1.477412, 3.727572, 10.683462], [4.348791, 3.932384, 1.510005], [4.379164, 3.9762, 4.568868], [4.381891, 3.981972, 7.614958], [-1.281253, 8.080569, 1.670724], [-1.200866, 8.04563, 4.568868], [-1.201622, 8.039086, 7.598241], [-1.274075, 8.079357, 10.520318], [1.425906, 8.234345, 1.608788], [1.384068, 8.200569, 4.568868], [1.392296, 8.206261, 7.617324], [-1.386897, 11.932055, 1.529659], [-1.391651, 11.920697, 4.568868], [-1.389979, 11.924125, 7.609031], [-1.376133, 11.931782, 10.667773], [2.954623, 4.046444, -0.016706], [2.979186, 4.043779, 3.052109], [2.981441, 4.074478, 6.091824], [2.981095, 4.03835, 9.137854], [0.00893, 7.993593, 3.086807], [-0.000497, 7.982445, 6.091824], [0.012689, 8.002202, 9.097126], [1.306812, 1.774728, 1.511624], [1.304822, 1.783593, 4.568868], [1.305872, 1.780345, 7.617162], [1.606802, 10.169075, 1.52087], [1.573304, 10.115586, 4.568868], [1.578648, 10.138413, 7.622596], [1.608547, 10.188847, 10.684608], [4.339274, 1.006207, -0.042646], [4.338611, 0.998756, 3.048183], [4.331467, 0.992159, 6.091824], [4.341805, 0.994712, 9.166471], [-1.422368, 10.896348, 3.047303], [-1.431858, 10.891404, 6.091824], [-1.419972, 10.911308, 9.141388], [0.043317, 4.903715, 1.535784], [0.059233, 4.983225, 4.568868], [0.061985, 4.987443, 7.623759], [2.954562, 7.200154, 1.565255], [2.974358, 7.239599, 4.568868], [2.976687, 7.226636, 7.617302], [2.957226, 7.201965, 10.633023], [0.149026, 1.76832, 12.227336], [0.150172, 1.770515, 15.321612], [0.150023, 1.779467, 18.419451], [2.747311, 1.863561, 12.198983], [2.743238, 1.848438, 15.321612], [2.741895, 1.850871, 18.432243], [2.688406, 1.886776, -0.006033], [0.144529, 5.838433, 12.247313], [0.117249, 5.826963, 15.321612], [0.111619, 5.826972, 18.419469], [2.913076, 6.201117, 12.195549], [2.869398, 6.155506, 15.321612], [2.872698, 6.161614, 18.431441], [2.912044, 6.202789, 0.005309], [0.262187, 10.097723, 12.22135], [0.271043, 10.126166, 15.321612], [0.271434, 10.113582, 18.410378], [2.757556, 10.127405, 12.220095], [2.749895, 10.193917, 15.321612], [2.759949, 10.165075, 18.414483], [2.754536, 10.123325, -0.018597], [4.323072, 0.034331, 10.743985], [4.336234, 0.095433, 13.776178], [4.337135, 0.109106, 16.875252], [4.337072, 0.056985, 19.908497], [1.481152, 3.683419, 13.768991], [1.474764, 3.684449, 16.875252], [1.48167, 3.697668, 19.958828], [4.354138, 3.940409, 10.67863], [4.320162, 3.896169, 13.769936], [4.319093, 3.903112, 16.875252], [4.317445, 3.888005, 19.973638], [-1.347317, 8.112808, 13.756993], [-1.352001, 8.106537, 16.875252], [-1.355304, 8.125381, 19.986448], [1.430935, 8.244191, 10.5847], [1.471125, 8.280794, 13.761306], [1.484947, 8.289417, 16.875252], [1.465752, 8.276242, 19.981746], [-1.37171, 11.939524, 13.76303], [-1.371492, 11.941017, 16.875252], [-1.37688, 11.937729, 19.974374], [2.967117, 4.033615, 12.21424], [2.958794, 3.99677, 15.321612], [2.958726, 4.008193, 18.42141], [-0.005465, 7.954676, 12.175206], [0.015367, 7.970377, 15.321612], [0.008721, 7.962717, 18.429248], [-0.012222, 7.954347, 0.024832], [1.305175, 1.770737, 10.696676], [1.287522, 1.758886, 13.773922], [1.288389, 1.756415, 16.875252], [1.304905, 1.76336, 19.955518], [1.628289, 10.234592, 13.773707], [1.635566, 10.257096, 16.875252], [1.633049, 10.216027, 19.960043], [4.344421, 0.999565, 12.241792], [4.34722, 0.998433, 15.321612], [4.348625, 1.008053, 18.407225], [-1.406635, 10.952234, 12.218606], [-1.397203, 10.969713, 15.321612], [-1.395146, 10.956562, 18.423083], [-1.408894, 10.949337, -0.018628], [0.051962, 4.90767, 10.659086], [0.034865, 4.825893, 13.776167], [0.033205, 4.831681, 16.875252], [0.028132, 4.821614, 19.963731], [2.936714, 7.170725, 13.769229], [2.938087, 7.157242, 16.875252], [2.934984, 7.176874, 19.976065]]}}, "run_times": ["r²SCAN relaxation of a strained layer in the DFT code, 2 runs (20 atoms): 45 to 70 s each on 16 vCPUs (Intel Xeon).", "r²SCAN bands and permittivity of a strained layer in the DFT code, 2 runs (20 atoms): 85 to 126 s each on 16 vCPUs (AMD EPYC).", "r²SCAN, HSE06, dielectric-dependent hybrid and spin–orbit levels of a strained layer in the DFT code, 2 runs (20 atoms): 85 to 173 s each on 16 vCPUs (AMD EPYC, Intel Xeon).", "r²SCAN relaxation of the superlattice (140 atoms): 97 s on 16 vCPUs (AMD EPYC)."]}